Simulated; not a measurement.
{"formula": "Rb2EuF6", "space_group": "P-3m1", "property": "orbital make-up of the electronic states", "method": {"name": "r²SCAN, with Löwdin's projections of the states", "program": "our DFT code", "known_error": "In our tests on 61 crystals, our DFT code and VASP agreed within 0.05 eV on a centre and 1 point on a share nine times in ten, but another choice of orbitals often changes a share by 10 to 60% of itself, and typically moves a centre by 0.1 eV, or by 0.3 for an early metal's d and 0.7 for a metal's p."}, "notes": ["Our DFT code projects the states on free atoms' orbitals, made orthogonal by Löwdin's method, and our own script averages over energy, so counts and shares are approximate.", "A shell's centre is the mean energy of the middle 80% of its filled states, over all its element's atoms, and its marks are the means around their 10% and 90% points. Its count includes its share of the bonds, so a formally empty shell has one too.", "What a shell has below the lowest energy that is counted, as in the 2s bands of N, O and F, is left out, so its count can be short.", "Energies are from the valence-band top, and states are counted down to −12 eV, or −17 for Rb 4p. A shell may have gaps between its marks, so its centre is a mean and needn't be a level. Weight in a distant band can pull a mark far out, and the centre too.", "The shares of the highest filled and the lowest empty state are means over any states that are degenerate with them. Those within 0.3 eV can differ, since a flatter band nearby can outweigh that state.", "The rest of the states lies in shells that aren't named, such as most elements' outer s, or in no orbital, as between the atoms. Most metals' empty p shells aren't projected on, so their neighbours' counts and shares take in part of that weight.", "The d shell of Eu is wide enough to take in part of the neighbours' states, so its weight in the filled states can be too high.", "These states are calculated without spin–orbit coupling, which would split Eu 4f and Rb 4p.", "The remaining notes are on the crystal's structure and ground state.", "r²SCAN puts Eu's filled 4f levels too high, which narrows the gap of a compound of divalent Eu or closes it, and its volume can be 5% too small. It also binds trivalent Eu too weakly, by about 0.6 eV for each Eu atom beyond its usual error, in our test against measurement.", "Beside the open 4f shell of trivalent Ce, Eu or Yb, the gap in r²SCAN usually opens at the 4f levels, and was 4 to 8 times too narrow in our tests on five oxides.", "r²SCAN can choose the wrong magnetic order, or give one to a crystal that really has none."], "caution": "The crystal's structure or ground state is in some doubt; see the notes after the results.", "values": {"filled_shells": {"Rb 4p": {"electrons_per_atom": 6.0, "centre_eV": -6.88, "lower_mark_eV": -7.0, "upper_mark_eV": -6.7}, "Eu 5d": {"electrons_per_atom": 1.1, "centre_eV": -2.13, "lower_mark_eV": -3.7, "upper_mark_eV": -1.6}, "Eu 4f": {"electrons_per_atom": 5.9, "centre_eV": -1.51, "lower_mark_eV": -2.3, "upper_mark_eV": -0.6}, "F 2p": {"electrons_per_atom": 5.5, "centre_eV": -1.38, "lower_mark_eV": -2.3, "upper_mark_eV": -0.6}}, "shares_within_0.3_eV_of_the_valence_band_top_percent": {"F 2p": 72, "Eu 4f": 24, "the rest": 4}, "shares_within_0.3_eV_of_the_conduction_band_bottom_percent": {"Eu 4f": 61, "F 2p": 36, "the rest": 3}, "shares_of_the_highest_filled_state_percent": {"F 2p": 75, "Eu 4f": 22, "the rest": 3}, "shares_of_the_lowest_empty_state_percent": {"Eu 4f": 68, "F 2p": 29, "the rest": 4}, "other_spins_edge_below_the_valence_band_top_eV": 0.6, "other_spins_edge_above_the_conduction_band_bottom_eV": 3.7, "top_and_bottom_have_opposite_spins": false}, "structure": {"cell": {"a": 6.323, "c": 4.665}, "sites": [["Rb", "2d", "1/3", "2/3", 0.2879], ["Eu", "1a", 0, 0, 0], ["F", "6i", 0.167, 0.833, 0.7656]], "relaxed_in": "r²SCAN", "starting_structure": "a calculated one from the Alexandria database"}, "ground_state": {"method": "r²SCAN", "program": "our DFT code", "energy_above_hull_meV_per_atom": 20, "magnetic_order": "ferromagnetic", "kind_of_order_is_decided_in_this_method": false}, "notes_on_the_results": {"notes": ["The highest energy at which Rb 4p holds most of the states is −6.70 eV, and the next band begins 3.75 eV above that.", "The remaining notes are on the crystal's structure and ground state.", "The crystal lies 20 meV per atom above another structure of this formula, one built by analogy with a form of Rb₂TbF₆, in space group C2/c.", "Its Eu has a moment of about 6 μB, which marks it as trivalent, or nearly so. The real trivalent ion has no moment in its ground state, since its orbital moment, which is left out here, cancels its spin. r²SCAN also puts its one empty majority-spin 4f level at or just above the Fermi level, which closes any real gap or makes it far too narrow.", "The magnetic order is undecided, since the lowest states are too close to rank with confidence.", "A distortion to a lower symmetry strains the crystal by up to 1.5% and shifts atoms by up to 0.05 Å, which is averaged out in the structure that is given."]}, "run_times": {"this_property": ["Our DFT code, r²SCAN single point with density of states (9 atoms, 252 k-points, 1,200-point k-mesh for the density of states, spin-polarised): 53 s on 16 vCPUs (Intel Xeon)."]}}